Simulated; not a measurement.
{"formula": "Zr5Si2Sb2", "space_group": "Cmce", "property": "electric field gradients and quadrupole couplings", "method": {"name": "r²SCAN", "program": "dft", "known_error": "In our tests on 74 crystals, 83 quadrupole couplings of various elements lay typically 10% from the measured ones, and within 25% four times in five, though small ones can be far off."}, "notes": ["The gradients are for atoms at rest. Vzz is the tensor's principal value of largest size. A coupling is the size of eQVzz/h, for the isotope's tabulated quadrupole moment Q (Stone, IAEA, INDC(NDS)-0833, 2021). A site's number counts its element's sites in the structure's order.", "Spin–orbit coupling is left out, which can move the gradients at and beside Sb. In our tests it moved some heavy elements' by next to nothing, and Bi's in Bi₂Se₃ by over half."], "caution": "Some of these results are doubtful; see the notes after them.", "values": {"sites": {"Zr1": {"Vzz_1e21_V_per_m2": 5.58, "asymmetry": 0.19, "isotope": "91Zr", "quadrupole_coupling_size_MHz": 23.7, "highest_NQR_line_MHz": 7.07}, "Zr2": {"Vzz_1e21_V_per_m2": -1.29, "asymmetry": 0.98, "isotope": "91Zr", "quadrupole_coupling_size_MHz": 5.51, "highest_NQR_line_MHz": 1.46}, "Si": {"Vzz_1e21_V_per_m2": 2.39, "asymmetry": 0.1}, "Sb": {"Vzz_1e21_V_per_m2": 7.27, "asymmetry": 0.54, "Vzz_axis": "at 76° to its shortest bond (to Zr)", "isotope": "121Sb", "quadrupole_coupling_size_MHz": 95.5, "highest_NQR_line_MHz": 27.3}}}, "structure": {"cell": {"a": 14.262, "b": 7.301, "c": 7.233}, "sites": [["Zr", "4a", 0, 0, 0], ["Zr", "16g", 0.1243, 0.1661, 0.3309], ["Si", "8f", 0, 0.1237, 0.6231], ["Sb", "8d", 0.2081, 0, 0]], "relaxed_in": "r²SCAN", "starting_structure": "a calculated one from the Alexandria database"}, "ground_state": {"method": "r²SCAN", "program": "dft", "energy_above_hull_meV_per_atom": 0, "magnetic_order": "none"}, "notes_on_the_results": {"notes": ["By Löwdin's projections, Sb's p orbital along the axis of Vzz holds 1.22 electrons, and the two across it 1.26 each on average. These counts move charge from anions to cations, so they compare only between sites with like neighbours, and to about 0.03 electron. In our tests an imbalance of under 0.2 electron followed the gradient poorly.", "At Zr1, Zr2 and Si, a coarser mesh of k-points may change the gradient by up to a quarter, or by 0.04 × 10²¹ V/m² where it is small.", "Where the asymmetry is near 1, Vzz's sign and axis say little."]}, "run_times": {"this_property": ["r²SCAN single point with electric field gradients, 2 runs (18 atoms): 14 s (256 k-points) and 22 s (560 k-points) on 16 vCPUs (AMD EPYC).", "r²SCAN single point (18 atoms, 256 k-points): 22 s on 16 vCPUs (AMD EPYC).", "Together these used 15 vCPU-minutes."]}}